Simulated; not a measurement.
{"formula": "Mn3B4", "space_group": "Immm", "property": "orbital make-up of the electronic states", "method": {"name": "r²SCAN, with Löwdin's projections of the states", "program": "our DFT code", "known_error": "In our tests on 61 crystals, our DFT code and VASP agreed within 0.05 eV on a centre and 1 point on a share nine times in ten, but another choice of orbitals often changes a share by 10 to 60% of itself, and typically moves a centre by 0.1 eV, or by 0.3 for an early metal's d and 0.7 for a metal's p."}, "notes": ["Our DFT code projects the states on free atoms' orbitals, made orthogonal by Löwdin's method, and our own script averages over energy, so counts and shares are approximate.", "A shell's centre is the mean energy of the middle 80% of its filled states, over all its element's atoms, and its marks are the means around their 10% and 90% points. Its count includes its share of the bonds, so a formally empty shell has one too.", "Energies are from the Fermi level, and states are counted down to −12 eV, or −17 for B 2p. A shell may have gaps between its marks, so its centre is a mean and needn't be a level. Weight in a distant band can pull a mark far out, and the centre too.", "Densities of states are of both spins, and are converged to about 5%, except beside narrow peaks and in dips. Those at the Fermi level are averaged over about 0.1 eV, so beside a steep edge they take in its tail.", "The rest of the states lies in shells that aren't named, such as most elements' outer s, or in no orbital, as between the atoms. Most metals' empty p shells aren't projected on, so their neighbours' counts and shares take in part of that weight.", "The remaining notes are on the crystal's structure and ground state.", "r²SCAN can give a metal moments that are too large, or that the real one lacks, and can choose the wrong order."], "values": {"filled_shells": {"Mn 3d": {"electrons_per_atom": 5.7, "centre_eV": -2.8, "lower_mark_eV": -5.8, "upper_mark_eV": -0.9}, "B 2p": {"electrons_per_atom": 2.7, "centre_eV": -5.65, "lower_mark_eV": -10.4, "upper_mark_eV": -2.3}}, "states_at_the_fermi_level_per_eV_per_atom": 0.26, "mean_states_per_eV_per_atom_in_ranges_from_the_fermi_level": {"−1.5 to 0 eV": 0.48, "−0.3 to 0 eV": 0.25, "0 to 0.3 eV": 0.32, "0 to 1.5 eV": 0.41}, "shares_at_the_fermi_level_percent": {"Mn 3d": 75, "B 2p": 20, "the rest": 5}, "states_at_the_fermi_level_per_eV_per_atom_of_its_element": {"Mn 3d": 0.46, "B 2p": 0.093}}, "structure": {"cell": {"a": 2.943, "b": 3.002, "c": 12.874}, "sites": [["Mn", "2a", 0, 0, 0], ["Mn", "4j", 0.5, 0, 0.1873], ["B", "4i", 0, 0, 0.4334], ["B", "4j", 0.5, 0, 0.3585]], "relaxed_in": "r²SCAN", "starting_structure": "a measured one from the Crystallography Open Database"}, "ground_state": {"method": "r²SCAN", "program": "our DFT code", "energy_above_hull_meV_per_atom": 20, "magnetic_order": "ferromagnetic"}, "notes_on_the_results": {"notes": ["Within 1.5 eV of the Fermi level the density of states, per eV and atom and averaged over about 0.1 eV, is highest (0.87) at the lower end of that range. Within 1.5 eV of the Fermi level it is lowest (0.23) at −0.10 eV."]}, "run_times": {"this_property": ["Our DFT code, r²SCAN single point with density of states (7 atoms, 12×12×12 k-mesh, 23×23×23 k-mesh for the density of states, spin-polarised): 26 s on 16 vCPUs (AMD EPYC)."]}}